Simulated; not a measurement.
{"formula": "TlHgGaF6", "space_group": "P312", "property": "point defect", "of": {"defect": "Mg on Ga's site"}, "method": {"name": "r²SCAN supercell at one k-point, searched from several starting structures in PBEsol, corrected for its size, and set against HSE06's band edges", "program": "VASP 6.6.1, with our DFT code for the band edges and the permittivity, and pydefect 0.10.1 for the correction", "known_error": "Twenty-four acceptors' levels were 0.26 eV from measured ones on average, and mostly too deep; formation energies were 0.5 eV off for Schottky and Frenkel pairs, nearly all in halides, and a like calculation of neutral oxygen vacancies was 0.8 eV off."}, "notes": ["Charges from +1 to −1 were calculated, in a supercell of 54 atoms whose images lie 9.9 Å apart. There, at one mean-value k-point, away from Γ, VASP relaxed eight defect structures with PBEsol, and then, with r²SCAN, the best at each charge that the defect held. A relaxation stops, often at its first step in the second functional, once it is predicted to gain under 4 meV more in the first or 8 meV in the second, and that gain is counted. One that runs out of steps may have up to 50 meV left. The size correction (after Kumagai and Oba) uses a static permittivity of 8.3 to 15.1 by axis.", "The band edges are HSE06's, by our DFT code, 3.9 eV apart. Aligned by the mean electrostatic potential, HSE06's valence-band top lies 0.43 eV below r²SCAN's, and its conduction-band bottom 0.48 eV above r²SCAN's, whose gap is 2.99 eV with the supercell's settings. These values leave out spin–orbit coupling, which narrows the ground state's gap by 0.03 eV. Unless it is said below, a deep level stays put while those edges move, so its depth changes by that edge's shift.", "Only the nearest neighbours are listed, so longer bonds may be left out.", "The remaining notes are on the crystal's structure and ground state.", "Without spin–orbit coupling, the gap in r²SCAN of a halide of Tl or Pb is typically about 10% too narrow."], "caution": "Some of these results are doubtful; see the notes after them.", "values": {"stable_charges": null, "transition_levels": null, "formation_energy_with_fermi_level_at_valence_band_top_eV": null, "formation_energy_with_fermi_level_in_mid_gap_eV": null}, "structure": {"cell": {"a": 5.726, "c": 5.65}, "sites": [["Tl", "1a", 0, 0, 0], ["Hg", "1d", "1/3", "2/3", 0.5], ["Ga", "1f", "2/3", "1/3", 0.5], ["F", "6l", 0.4016, 0.0525, 0.6914]], "relaxed_in": "r²SCAN", "starting_structure": "a calculated one from the Alexandria database"}, "ground_state": {"method": "r²SCAN", "program": "our DFT code", "energy_above_hull_meV_per_atom": 36, "magnetic_order": "none"}, "notes_on_the_results": {"notes": ["The defect's levels aren't settled, since at a charge of +1 the whole cell rearranged. Started from the same rearrangement, the perfect supercell gains nothing that matters in PBEsol, so the rearrangement is the defect's own, and reaches too far for this cell.", "The study goes on without counting those runs of the defect, so none of the numbers below is settled. That leaves no calculated state at a charge of +1, though one there may be stable. It may lie far lower, so any formation energy below may be far too high, and any charge beyond those that were calculated is a guess. As the Fermi level rises through the gap, the defect's charge goes from 0 to −1. (0/−1) lies 1.58 eV above the valence-band top and 2.31 eV below the conduction-band bottom: its hole traps itself on a single Tl (one with 5 F neighbours). That comes from the closed shell's own orbital, counted from the band edge, which avoids the self-interaction that spreads such a carrier. This level moves with that edge, so HSE06's shift is no part of its depth. A missing state could only deepen the acceptor level.", "At a charge of −1, it has 6 F at 1.99 Å, where Ga had 6 F at 1.90 Å. At a charge of 0 the defect has the trapped hole. 54% of its orbital is on one Tl, with 11% on one F nearby. The Tl's 5 bonds to F, of 2.60 to 2.81 Å, shorten by between 0.20 and 0.27 Å.", "Formation energy, not settled: 0.35 eV with the Fermi level in mid-gap (0.72 eV at the valence-band top and −1.60 eV at the conduction-band bottom), under the conditions of growth that favour the defect most, with chemical potentials, counted from the elements at 0 K, of −7.37 eV for Mg and −5.63 eV for Ga, in equilibrium with solid TlGaF₄ (structure by analogy), solid MgF₂ from the Materials Project and solid TlF₂ from OQMD. Where the energy is below zero, the defect would form until it had moved the Fermi level. These energies put the crystal 36 meV per atom above its competing phases of other formulas, so it is taken as level with them, which narrows the chemical potentials' range or fixes them.", "At a charge of 0 the defect can capture an electron from the conduction-band bottom, which frees 2.31 eV. Its luminescence isn't settled, since its levels aren't, so these numbers are only for information. The atoms then move, by 7.4 amu^½ Å in mass-weighted distance, and give 1.21 eV to phonons, so the emission peaks at 1.10 eV. Of that relaxation, 0.42 eV is the correction for the cell's size, mostly for the ions' polarisation beyond it. The motion and its forces are only those within the cell. By the forces that set off that motion, the phonons' mean energy is 38 meV, and so the Huang–Rhys factor is 32. That makes the band 0.51 eV wide at half its height in the cold, and 0.64 eV at 300 K. The two states' parabolas cross 0.25 eV up, which is the classical barrier to capture without light. Any error in HSE06's gap passes into these energies.", "At a charge of +1 at least one starting structure didn't settle, or rearranged the whole cell, and is left out.", "These further numbers aren't settled. A state at a charge of +1 isn't counted, since the whole cell rearranged. If it is counted, then by r²SCAN's own states, at +1, 0 and −1, without the trapped one, (+1/−1) lies 1.25 eV above the valence-band top."]}, "run_times": {"this_property": ["Our DFT code, r²SCAN single point (9 atoms, 7×7×7 k-mesh): 8 s on 4 vCPUs (AMD EPYC).", "Our DFT code, HSE06 single point with band energies (9 atoms, 4×4×4 k-mesh, bands at 1 k-point): 15 s on 16 vCPUs (AMD EPYC).", "Our DFT code, r²SCAN single point with band energies (9 atoms, 5×5×5 k-mesh, bands at 4 k-points): 5 s on 4 vCPUs (AMD EPYC).", "Our DFT code, r²SCAN DFPT Γ-point phonons, permittivity and Born charges with their ground state (9 atoms, 4×4×4 k-mesh, further k-points of its own for the field's response): 11 s on 16 vCPUs (AMD EPYC).", "pydefect, finite-size charge corrections, 12 runs: 2 to 4 s each on 4 vCPUs (AMD EPYC), summing to 32 s.", "Its runs, timed or not, include those on the perfect crystal, and any on an element, but not those behind its hull of competing phases."]}}